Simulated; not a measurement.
{"material": "amorphous Sn₄₀Zn₃₉In₂₁ oxide", "family": "amorphous oxide semiconductors", "design": {"base": "Zn", "second": "Sn", "second_percent": 40, "third": "In", "third_percent": 21, "fourth": null, "fourth_percent": 0}, "nominal_atomic_percent": {"In": 8.38, "O": 60.08, "Sn": 15.97, "Zn": 15.57}, "method": "One cell of this glass, which learned potentials quenched from the melt and DFT then relaxed. One cell's values scatter about the glass's. Springs kept the hot anions from pairing. So fast a quench leaves more disorder than a real glass has, and the composition may really crystallise or unmix. VASP then calculated the cells in r²SCAN+rVV10 at one k-point, without spin. A cell counts as relaxed if no force is over 0.15 eV/Å. A learned potential proposes how the ions follow a strain or a field, and directions in which it slides are pinned. That can leave one cell's modulus a fifth too high. The moduli are Voigt's averages, an upper bound. Neighbours are counted within 1.32 times the cation's usual distance to its three nearest anions, and their means are over the cations. The mean bond length averages each kind of bond's median. The formation energy is from the elements' crystals and molecules, whose runs had their own cutoff and k-meshes, with no correction. The electrons' responses are plain r²SCAN's. ε∞ is from our DFT code, by perturbation theory on a 3×3×3 mesh, with the cells as VASP had relaxed them. The ions' part of κ is VASP's, with Born charges from a finite field at one k-point. The spectrum is VASP's, of independent electrons on a 3×3×3 mesh, with the empty bands raised by HSE06's shift. Tauc's line is fitted where α is 30,000 to 200,000 per cm, and no gap is given where it ends well below the cells' lowest transitions. The index is at 633 nm, from our DFT code's ε∞, with that spectrum's dispersion.", "check_against_measurements": {"summary": "Against measurements on dense films and bulk glasses of oxides and oxynitrides, this method's mean error, and its root-mean-square error in a change, were: density 1% low and 5% (45 cases); Young's modulus 18% low and 21% (29 cases); index 1% high and 3% (34 cases); dielectric constant κ 3% low and 37% (76 cases); Tauc gap 13% low and 23% (31 cases, and 1 with no value). Over amorphous materials of all sorts, they were 1% high and 2% for 50 bond lengths, and 1% high and 13% for 53 coordination numbers. No formation energy or thermal conductivity was compared. Those cases had ε∞ from VASP's finite field at one k-point, so the index and κ with our DFT code's ε∞ haven't been compared with measurements.", "properties": {"density": {"bar": "met", "least_change_taken_as_resolved": "12%"}, "Young's modulus": {"bar": "missed, with an error in a change of 21% (23% among films), against a bar of 11% and 64% for predicting no change", "least_change_taken_as_resolved": "26%"}, "refractive index": {"bar": "missed, with an error in a change of 4.1% among films, against a bar of 3.5% and 19% for predicting no change", "least_change_taken_as_resolved": "7%"}, "dielectric constant κ": {"bar": "missed, with an error in a change of 37% (45% among films), against a bar of 15% and 90% for predicting no change", "least_change_taken_as_resolved": "57%"}, "mean bond length": {"bar": "missed, with an error in a change of 2.7% among films, against a bar of 2% and 22% for predicting no change", "least_change_taken_as_resolved": "4%"}, "mean coordination number": {"bar": "missed, with an error in a change of 13% (15% among films), against a bar of 10% and 69% for predicting no change", "least_change_taken_as_resolved": "17%"}}}, "atoms_in_the_cell": {"In": 8, "O": 60, "Sn": 16, "Zn": 16}, "density_g_per_cm3": 6.266, "youngs_modulus_gpa": 107.767, "mean_coordination": 5.25, "mean_bond_length_angstrom": 2.065, "formation_energy_ev_per_atom": -1.707, "static_dielectric_constant": 13.491, "refractive_index": 2.117, "bulk_modulus_gpa": 94.123, "shear_modulus_gpa": 41.158, "electronic_dielectric_constant": 4.227, "hse06_gap_between_levels_at_gamma_ev": 2.024, "failures": [], "structure_from_the_learned_potential": {"cubic_cell_side_angstrom": 10.879, "positions_angstrom": {"In": [[8.644, 9.089, 0.974], [5.6, 5.407, 2.211], [5.763, 0.438, 5.082], [8.009, 4.851, 4.154], [6.963, 2.319, 2.117], [0.438, 9.466, 5.461], [0.731, 10.149, 1.842], [4.844, 3.441, 5.238]], "O": [[7.592, 6.126, 2.514], [6.758, 4.076, 0.827], [1.906, 0.056, 5.531], [1.261, 8.892, 3.49], [0.75, 2.914, 8.296], [9.58, 10.575, 2.248], [4.66, 10.659, 6.755], [9.949, 0.302, 5.405], [1.579, 5.075, 10.704], [7.236, 9.773, 5.457], [1.695, 6.449, 2.903], [9.326, 4.027, 10.395], [3.543, 0.418, 9.579], [10.39, 5.669, 1.714], [10.821, 7.287, 9.563], [6.296, 0.147, 8.883], [7.265, 8.936, 2.891], [5.907, 4.674, 6.668], [8.204, 6.835, 10.777], [3.074, 5.527, 7.958], [4.789, 8.526, 9.25], [6.137, 3.892, 3.649], [6.41, 3.122, 8.801], [4.802, 1.688, 1.434], [3.014, 4.405, 5.279], [8.453, 5.427, 7.635], [4.295, 9.863, 1.015], [5.208, 6.799, 0.669], [2.132, 0.607, 2.551], [10.555, 8.189, 1.447], [6.196, 2.115, 6.194], [0.04, 8.326, 7.176], [0.734, 5.52, 6.921], [1.587, 2.302, 0.099], [9.673, 8.546, 4.41], [7.407, 6.628, 5.191], [5.899, 5.958, 8.895], [3.66, 4.538, 1.995], [3.744, 2.891, 7.542], [9.355, 9.88, 9.948], [7.492, 7.982, 8.349], [4.086, 4.074, 10.33], [7.214, 0.918, 3.601], [0.49, 0.238, 8.172], [4.845, 7.185, 3.358], [1.439, 3.157, 3.065], [8.816, 1.824, 7.983], [7.43, 1.266, 0.285], [2.415, 7.994, 5.698], [2.148, 8.714, 8.584], [5.396, 7.905, 6.393], [4.008, 1.716, 4.312], [8.814, 3.57, 2.54], [4.64, 9.741, 4.047], [10.134, 5.564, 4.333], [1.276, 10.069, 10.675], [2.555, 7.612, 0.336], [8.85, 3.603, 5.717], [6.745, 9.214, 0.262], [0.907, 2.628, 5.744]], "Sn": [[6.355, 7.549, 10.057], [2.009, 3.933, 7.016], [6.221, 8.205, 4.538], [1.838, 7.128, 7.402], [1.995, 1.621, 4.289], [3.234, 9.33, 10.227], [10.73, 7.218, 3.316], [8.565, 10.305, 3.999], [3.293, 2.889, 0.879], [4.786, 4.364, 8.514], [8.53, 5.122, 1.038], [0.154, 9.297, 9.017], [6.737, 6.537, 7.088], [10.522, 1.577, 6.949], [7.54, 3.222, 7.157], [0.76, 6.728, 0.446]], "Zn": [[8.124, 0.346, 9.347], [4.712, 1.144, 8.132], [3.476, 5.85, 0.157], [9.073, 6.682, 8.993], [2.957, 7.767, 3.708], [9.859, 5.298, 6.272], [10.619, 3.928, 2.992], [4.042, 0.16, 2.57], [5.71, 0.195, 10.816], [3.408, 9.664, 5.798], [2.412, 4.804, 3.504], [0.358, 3.677, 10.132], [7.659, 2.96, 10.247], [5.839, 9.427, 7.769], [1.732, 1.099, 9.468], [5.494, 8.534, 1.801]]}}, "structure_relaxed_by_dft": {"cubic_cell_side_angstrom": 10.853, "positions_angstrom": {"In": [[8.621, 9.082, 0.974], [5.592, 5.398, 2.217], [5.735, 0.438, 5.077], [8.025, 4.818, 4.142], [6.93, 2.319, 2.116], [0.43, 9.449, 5.458], [0.728, 10.135, 1.828], [4.836, 3.444, 5.231]], "O": [[7.593, 6.116, 2.518], [6.736, 4.073, 0.82], [1.905, 0.053, 5.518], [1.255, 8.885, 3.487], [0.749, 2.906, 8.273], [9.558, 10.563, 2.25], [4.643, 10.638, 6.744], [9.915, 0.317, 5.376], [1.582, 5.046, 10.693], [7.213, 9.746, 5.463], [1.683, 6.454, 2.851], [9.293, 4.019, 10.354], [3.518, 0.435, 9.556], [10.362, 5.641, 1.697], [10.826, 7.259, 9.534], [6.286, 0.157, 8.868], [7.252, 8.909, 2.891], [5.886, 4.665, 6.658], [8.193, 6.825, 10.744], [3.069, 5.516, 7.958], [4.782, 8.509, 9.218], [6.142, 3.88, 3.647], [6.378, 3.105, 8.788], [4.786, 1.694, 1.441], [3.006, 4.411, 5.268], [8.427, 5.388, 7.621], [4.28, 9.845, 1.009], [5.205, 6.78, 0.673], [2.131, 0.611, 2.534], [10.52, 8.169, 1.443], [6.198, 2.113, 6.175], [0.014, 8.296, 7.16], [0.729, 5.505, 6.915], [1.542, 2.275, 0.108], [9.638, 8.529, 4.407], [7.395, 6.594, 5.177], [5.887, 5.942, 8.882], [3.659, 4.539, 1.998], [3.735, 2.886, 7.51], [9.324, 9.838, 9.92], [7.486, 7.962, 8.319], [4.065, 4.022, 10.322], [7.182, 0.911, 3.593], [0.455, 0.242, 8.124], [4.83, 7.155, 3.36], [1.475, 3.149, 3.02], [8.783, 1.818, 7.981], [7.432, 1.247, 0.31], [2.394, 7.953, 5.684], [2.151, 8.721, 8.536], [5.374, 7.872, 6.376], [4.0, 1.723, 4.309], [8.803, 3.548, 2.526], [4.619, 9.704, 4.041], [10.132, 5.545, 4.326], [1.264, 10.038, 10.639], [2.567, 7.601, 0.315], [8.868, 3.55, 5.721], [6.726, 9.199, 0.266], [0.912, 2.63, 5.713]], "Sn": [[6.344, 7.535, 10.035], [2.004, 3.926, 6.998], [6.209, 8.175, 4.529], [1.828, 7.107, 7.405], [1.993, 1.613, 4.274], [3.231, 9.325, 10.19], [10.694, 7.207, 3.31], [8.538, 10.288, 3.998], [3.235, 2.873, 0.916], [4.764, 4.352, 8.517], [8.501, 5.117, 1.021], [0.15, 9.282, 8.987], [6.722, 6.517, 7.072], [10.472, 1.604, 6.912], [7.521, 3.225, 7.153], [0.78, 6.712, 0.457]], "Zn": [[8.118, 0.348, 9.324], [4.705, 1.152, 8.12], [3.482, 5.822, 0.162], [9.074, 6.661, 8.965], [2.954, 7.773, 3.689], [9.839, 5.275, 6.259], [10.629, 3.921, 2.901], [4.044, 0.155, 2.57], [5.702, 0.206, 10.802], [3.393, 9.617, 5.821], [2.409, 4.825, 3.499], [0.34, 3.661, 10.117], [7.633, 2.934, 10.224], [5.85, 9.414, 7.741], [1.708, 1.12, 9.413], [5.468, 8.511, 1.796]]}}, "run_times": ["r²SCAN response to a field in our DFT code, 4 runs (98 to 100 atoms): 26 to 32 s each on one H100."]}